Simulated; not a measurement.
{"formula": "K3Au3Sb2", "space_group": "R-3m", "property": "self-trapping of a carrier as a small polaron", "of": {"carrier": "electron"}, "method": {"name": "r²SCAN+rVV10 supercell at one k-point, searched from several distortions in PBEsol, with the carrier's self-interaction avoided by taking its energy from an orbital of the distorted, neutral cell and its forces from a run with a twentieth of it", "program": "VASP 6.6.1, with our DFT code for the permittivities", "known_error": "In 34 cases in oxides and halides, of which only three were free holes, it agreed with measurement on whether a carrier traps itself."}, "notes": ["A starting distortion around a single atom was calculated for Au and K, and for no other element.", "The values leave out spin–orbit coupling.", "The remaining notes are on the crystal's structure and ground state.", "Without spin–orbit coupling, a narrow gap in r²SCAN+rVV10 of a compound of Sb, Te, Hg or Tl can be too wide as well as too narrow.", "With spin–orbit coupling a gap in r²SCAN+rVV10 is usually too narrow, so it needn't be nearer the real one than the gap without."], "structure": {"cell": {"a": 6.154, "c": 21.542}, "sites": [["K", "3a", 0, 0, 0], ["K", "6c", 0, 0, 0.4204], ["Au", "9d", 0.5, 0, 0.5], ["Sb", "6c", 0, 0, 0.2599]], "relaxed_in": "r²SCAN+rVV10", "starting_structure": "a measured one from the Crystallography Open Database"}, "values": {"trapping_energy_eV": 0.0}, "ground_state": {"method": "r²SCAN+rVV10", "program": "our DFT code", "energy_above_hull_meV_per_atom": 0, "magnetic_order": "none"}, "notes_on_the_results": {"notes": ["The supercell has 48 atoms, and its images lie 11.8 Å apart. In that cell, at one mean-value k-point, away from Γ, VASP relaxed four starting distortions with PBEsol, in which none bound the electron, and then the likeliest of them with r²SCAN+rVV10. In r²SCAN+rVV10, at that k-point, the undistorted cell's lowest empty orbital is 50% on Au, 40% on K and 11% on Sb, counting only what lies within spheres about the atoms, which would miss much of it if it is s-like.", "No self-trapped electron was found. From the likeliest starting structure it spread too far to count as localised in both functionals, even when the forces that it exerts on the atoms were artificially increased. So the trapping energy is given as 0. A large polaron, wider than the cell, isn't ruled out."]}, "run_times": {"this_property": ["Our DFT code, r²SCAN single point, 2 runs (8 atoms): 7 s (50 k-points) and 10 s (196 k-points) on 4 vCPUs (AMD EPYC).", "Our DFT code, r²SCAN single point with band energies, 2 runs (8 atoms, 50 k-points): 9 s (bands at 26 k-points) and 13 s (bands at 48 k-points) on 4 vCPUs (AMD EPYC).", "Our DFT code, r²SCAN DFPT Γ-point phonons, permittivity and Born charges with their ground state (8 atoms, 108 k-points, 7×7×7 k-mesh for the density and further k-points of its own for the field's response): 2.6 min on 16 vCPUs (Intel Xeon)."]}}